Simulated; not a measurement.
{"material": "Ni3Te2", "space_group": "P2_1/m (11)", "method": "Plane-wave PAW DFT in our DFT code, on a perfect, fully ordered crystal, which may really be disordered, or stable only at another pressure or temperature. The main method, r²SCAN, relaxed it at 0 K within its space group, and searched its primitive cell for a lower electronic or magnetic state. Its Fermi surface is in r²SCAN, PBEsol, LAK (the meta-GGA of Lebeda, Aschebrock and Kümmel), HSE06 and r²SCAN with spin–orbit coupling, all from that structure and any moments, with no further search. Spin–orbit coupling is left out unless it's named. The interpolated bands were cut into sheets at a row of energies, for a thermal mean at 295 K, and Chambers's formula was summed over the electrons' semiclassical orbits on them, without magnetic breakdown. Except in any section on phonons, the scattering isn't calculated. Every state is assumed to have either the same mean free path λ or the same relaxation time, whose size then cancels from the weak-field Hall coefficient. In r²SCAN with spin–orbit coupling the sheets are the program's coarser ones, since the run with the usual ones failed. The Hall tensors for assumed scattering in r²SCAN with spin–orbit coupling, at 295 K, and any bands' parts of them, come instead from further runs, in which our own code summed the weak-field limit of Chambers's formula over the sheets' triangles, with no orbits. Those sheets were cut at the usual accuracy, though in r²SCAN with spin–orbit coupling without the program's optional refinement.", "definitions": "The Hall tensor R is that of E = (R B) × J, and is negative for electrons. Its mean is a third of its trace. The Hall density is 1/|eR|, from that mean, and counts the carriers only for a single round pocket. ρλ is the resistivity times an equal path, and its mean is that of the mean conductivity. The Hall mobility is the size of the mean R over the mean resistivity, so in an anisotropic metal it mixes directions. It's left out where the anisotropy is extreme, or puts it above the mobility for every choice of axes. The ballistic conductance is per area of the named plane. x lies along a, y in the plane of a and b, and z at right angles to both.", "tests": "Our tests, as shares of a Hall tensor's largest component (or of 0.5e-10 m³/C, if that is more), for assumed scattering: in the main method, finer meshes and sheets moved about 4,000 metals' tensors at 0 K by a median 0.3%, about one in 100 by over 10%, and the worst by 56%. Our own sum over the triangles stands in for the orbits where the usual sheets failed, where ρλ differs over tenfold between directions, or where the tensors at 0 and 295 K lie very far apart. In PBEsol, VASP with BoltzTraP2 repeated 131 cells of up to 8 atoms within a median 2.5% for equal paths and 5% for equal times, though a tenth were over about 20% off, and the worst 73%. The finer settings moved the mean transverse magnetoresistance at 100 T nm by a median 0.3% of itself and up to 20%, where it's over 0.001%. HSE06's k-mesh is twice as coarse as the others', and neither it nor the phonons' meshes were tested.", "lab_check": "Our Hall coefficients missed their lab check, which was fixed beforehand for equal paths. In 15 nonmagnetic compounds at room temperature, two of them silicides and none an aluminide, the main method's differed from the measured ones by a median 59%, with one sign wrong, and 5 of 14 elements' signs were wrong too. For equal times the compounds' differed by 57%, with no sign wrong. With the phonons' own scattering they differed by 39%, with no sign wrong, in the 14 that gave a value. Most of the measurements are of films or were read off figures, and three doubtful ones were left out. Other studies of three of our worst misses, which we looked for only afterwards, differ from those used by up to tenfold and lie nearer to ours, so these figures may overstate our errors up to twofold.", "series": ["The Ni–Te system: Hall coefficients"], "doubts": ["Some of these results are doubtful; see the notes after them."], "with_the_phonons'_scattering": "Its phonons weren't calculated, so its stability is unchecked too.", "Hall_coefficient_at_295_K_for_assumed_scattering_1e-10_m3_C": {"r²SCAN": {"equal_mean_free_paths": {"xx": -1.05, "xz": -0.421, "yy": 3.32, "zx": -0.421, "zz": 0.795, "mean": 1.02}, "equal_relaxation_times": {"xx": 0.547, "xz": -0.212, "yy": 3.58, "zx": -0.187, "zz": 1.76, "mean": 1.97}}, "PBEsol": {"equal_mean_free_paths": {"xx": -1.21, "xz": -0.538, "yy": 2.94, "zx": -0.466, "zz": 0.425, "mean": 0.719}, "equal_relaxation_times": {"xx": 0.229, "xz": -0.281, "yy": 3.88, "zx": -0.207, "zz": 1.58, "mean": 1.9}}, "LAK": {"equal_mean_free_paths": {"xx": -1.2, "xz": -0.198, "yy": 3.41, "zx": -0.311, "zz": 1.08, "mean": 1.1}, "equal_relaxation_times": {"xx": 0.434, "xz": 0.007, "yy": 3.35, "zx": -0.089, "zz": 1.84, "mean": 1.88}}, "HSE06": {"equal_mean_free_paths": {"xx": -0.712, "xz": -0.588, "yy": 3.43, "zx": -0.583, "zz": 1.2, "mean": 1.31}, "equal_relaxation_times": {"xx": -0.206, "xz": -0.265, "yy": 2.97, "zx": -0.27, "zz": 1.14, "mean": 1.3}}, "r²SCAN with spin–orbit coupling": {"equal_mean_free_paths": {"xx": -0.986, "xz": -0.662, "yy": 3.48, "zx": -0.522, "zz": 0.72, "mean": 1.07}, "equal_relaxation_times": {"xx": 0.568, "xz": -0.132, "yy": 3.67, "zx": -0.098, "zz": 1.3, "mean": 1.84}}}, "its_mean_for_equal_paths": {"sign": "All 5 methods with a value have it positive, though they share that assumption.", "range_across_methods_1e-10_m3_C": 0.591, "as_percent_of_their_mean_size": 57.0}, "from_that_mean": {"r²SCAN": {"sign": "as of holes", "Hall_density_1e22_per_cm3": 6.11, "Hall_density_per_atom": 1.06, "Hall_mobility_for_each_nm_of_path_cm2_V_s": 0.639}, "PBEsol": {"sign": "as of holes", "Hall_density_1e22_per_cm3": 8.68, "Hall_density_per_atom": 1.5, "Hall_mobility_for_each_nm_of_path_cm2_V_s": 0.459}, "LAK": {"sign": "as of holes", "Hall_density_1e22_per_cm3": 5.69, "Hall_density_per_atom": 0.986, "Hall_mobility_for_each_nm_of_path_cm2_V_s": 0.677}, "HSE06": {"sign": "as of holes", "Hall_density_1e22_per_cm3": 4.78, "Hall_density_per_atom": 0.828, "Hall_mobility_for_each_nm_of_path_cm2_V_s": 0.78}, "r²SCAN with spin–orbit coupling": {"sign": "as of holes", "Hall_density_1e22_per_cm3": 5.82, "Hall_density_per_atom": 1.01, "Hall_mobility_for_each_nm_of_path_cm2_V_s": 0.649}}, "by_band_in_r²SCAN_for_equal_paths": {"about": "The bands near the Fermi level, upwards in energy, but for those with next to no part. Two that a screw axis sticks together on a face of the zone count as one.", "bands": [{"percent_of_the_conductivity": 0.3, "part_of_the_mean_Hall_coefficient_1e-10_m3_C": 0.174}, {"percent_of_the_conductivity": 47.8, "part_of_the_mean_Hall_coefficient_1e-10_m3_C": 3.03}, {"percent_of_the_conductivity": 51.5, "part_of_the_mean_Hall_coefficient_1e-10_m3_C": -2.05}, {"percent_of_the_conductivity": 0.4, "part_of_the_mean_Hall_coefficient_1e-10_m3_C": -0.135}]}, "magnetoresistance": {"about": "The rise of the resistivity in a field, in % and to no finer than 0.001, for equal paths. It depends only on the field times the path. A mean is over fields and currents along x, y and z. These values have no lab check.", "transverse_mean": {"r²SCAN": {"100 T nm": 2.4, "1000 T nm": 55.0}, "PBEsol": {"100 T nm": 2.6, "1000 T nm": 58.0}, "LAK": {"100 T nm": 2.3, "1000 T nm": 54.0}, "HSE06": {"100 T nm": 2.2, "1000 T nm": 54.0}, "r²SCAN with spin–orbit coupling": {"100 T nm": 2.1, "1000 T nm": 53.0}}, "longitudinal_mean": {"r²SCAN": {"100 T nm": 1.3, "1000 T nm": 27.0}, "PBEsol": {"100 T nm": 1.4, "1000 T nm": 28.0}, "LAK": {"100 T nm": 1.3, "1000 T nm": 26.0}, "HSE06": {"100 T nm": 1.1, "1000 T nm": 25.0}, "r²SCAN with spin–orbit coupling": {"100 T nm": 1.1, "1000 T nm": 25.0}}, "in_r²SCAN_at_100_T_nm": {"field along x": {"current along x": 1.1, "current along y": 1.7, "current along z": 4.7}, "field along y": {"current along x": 1.2, "current along y": 0.8, "current along z": 3.4}, "field along z": {"current along x": 1.9, "current along y": 1.5, "current along z": 2.1}}}, "Fermi_surface": {"r²SCAN": {"rho_lambda_1e-16_ohm_m2": {"xx": 16.3, "xz": -1.5, "yy": 12.2, "zx": -1.5, "zz": 22.8, "mean": 16.0}, "mean_speed_1e5_m_s": 3.26, "ballistic_conductance_1e15_S_m2": {"(001)": 0.365, "(100)": 0.463, "(010)": 0.553, "(110)": 0.53, "(101)": 0.459, "(011)": 0.529, "(111)": 0.509}}, "PBEsol": {"rho_lambda_1e-16_ohm_m2": {"xx": 15.7, "xz": -1.13, "yy": 12.1, "zx": -1.13, "zz": 22.1, "mean": 15.6}, "mean_speed_1e5_m_s": 3.04, "ballistic_conductance_1e15_S_m2": {"(001)": 0.378, "(100)": 0.475, "(010)": 0.56, "(110)": 0.539, "(101)": 0.468, "(011)": 0.534, "(111)": 0.516}}, "LAK": {"rho_lambda_1e-16_ohm_m2": {"xx": 16.7, "xz": -1.72, "yy": 12.3, "zx": -1.72, "zz": 23.2, "mean": 16.2}, "mean_speed_1e5_m_s": 3.35, "ballistic_conductance_1e15_S_m2": {"(001)": 0.358, "(100)": 0.455, "(010)": 0.548, "(110)": 0.523, "(101)": 0.453, "(011)": 0.524, "(111)": 0.504}}, "HSE06": {"rho_lambda_1e-16_ohm_m2": {"xx": 17.4, "xz": -2.51, "yy": 12.3, "zx": -2.51, "zz": 25.7, "mean": 16.8}, "mean_speed_1e5_m_s": 5.05, "ballistic_conductance_1e15_S_m2": {"(001)": 0.333, "(100)": 0.443, "(010)": 0.541, "(110)": 0.512, "(101)": 0.439, "(011)": 0.516, "(111)": 0.496}}, "r²SCAN with spin–orbit coupling": {"rho_lambda_1e-16_ohm_m2": {"xx": 16.7, "xz": -1.29, "yy": 12.3, "zx": -1.29, "zz": 25.1, "mean": 16.5}, "mean_speed_1e5_m_s": 3.11, "ballistic_conductance_1e15_S_m2": {"(001)": 0.339, "(100)": 0.448, "(010)": 0.541, "(110)": 0.52, "(101)": 0.435, "(011)": 0.515, "(111)": 0.496}}}, "at_0_K": {"Hall_coefficient_1e-10_m3_C": {"r²SCAN": {"equal_mean_free_paths": {"xx": -1.27, "xz": -0.967, "yy": 2.93, "zx": -0.817, "zz": 0.678, "mean": 0.779}, "equal_relaxation_times": {"xx": 0.843, "xz": -0.493, "yy": 3.66, "zx": -0.337, "zz": 1.82, "mean": 2.11}}}, "largest_change_of_a_component_with_finer_meshes_and_sheets_in_r²SCAN": {"equal_mean_free_paths": {"1e-10_m3_C": 0.011, "percent_of_the_largest_component": 0.4}, "equal_relaxation_times": {"1e-10_m3_C": 0.013, "percent_of_the_largest_component": 0.4}}}, "copper_calculated_likewise": {"Hall_coefficient_at_295_K_1e-10_m3_C": {"with_the_phonons'_scattering": {"r²SCAN": -0.399, "PBEsol": -0.389, "RPBE": -0.477}, "equal_mean_free_paths": {"r²SCAN": -0.357, "PBEsol": -0.358, "LAK": -0.35, "HSE06": -0.375}, "equal_relaxation_times": {"r²SCAN": -0.452, "PBEsol": -0.453, "LAK": -0.444, "HSE06": -0.472}}, "transverse_magnetoresistance_at_100_T_nm_percent": {"r²SCAN": 0.027, "PBEsol": 0.027, "LAK": 0.027, "HSE06": 0.028}}, "structure_in_r²SCAN": {"conventional_cell": {"lengths_A": [6.079, 3.7856, 7.5314], "angles_deg": [90.0, 91.06, 90.0]}, "primitive_vectors_A": [[6.079, 0.0, 0.0], [0.0, 3.7856, 0.0], [-0.1389, 0.0, 7.5301]], "fractional_sites": [["Ni", 0.0097, 0.25, 0.3731], ["Ni", 0.9903, 0.75, 0.6269], ["Ni", 0.289, 0.25, 0.6339], ["Ni", 0.711, 0.75, 0.3661], ["Ni", 0.9909, 0.25, 0.8739], ["Ni", 0.0091, 0.75, 0.1261], ["Te", 0.7135, 0.25, 0.6173], ["Te", 0.2865, 0.75, 0.3827], ["Te", 0.7268, 0.25, 0.1222], ["Te", 0.2732, 0.75, 0.8778]]}, "notes_on_the_results": {"doubts": ["In HSE06 the program warned of a possible lower state, with a gap or unpaired spins, though true metals can get that warning too. None was searched for.", "For a field along at least one axis, the Hall coefficient's sign depends on the scattering.", "In r²SCAN its bands' parts of the mean Hall coefficient for equal paths nearly cancel, so unequal scattering could change even its sign."]}, "run_times": ["r²SCAN relaxation of the crystal, with a search for lower electronic states, in our DFT code (10 atoms): 331 s on 32 vCPUs (AMD EPYC).", "r²SCAN Fermi sheets at 295 K, with their orbits in a magnetic field, in our DFT code (10 atoms): 261 s on 16 vCPUs (AMD EPYC).", "r²SCAN Fermi sheets at 0 K, with their orbits in a magnetic field, in our DFT code, 2 runs (10 atoms): 58 to 153 s each on 16 vCPUs (Intel Xeon).", "PBEsol Fermi sheets at 295 K, with their orbits in a magnetic field, in our DFT code (10 atoms): 180 s on 16 vCPUs (AMD EPYC).", "LAK Fermi sheets at 295 K, with their orbits in a magnetic field, in our DFT code (10 atoms): 297 s on 16 vCPUs (AMD EPYC).", "HSE06 Fermi sheets at 295 K, with their orbits in a magnetic field, in our DFT code (10 atoms): 304 s on 16 vCPUs (Intel Xeon).", "r²SCAN with spin–orbit coupling Fermi sheets at 295 K, with their orbits in a magnetic field, in our DFT code, in which at least one calculation stopped for want of memory: 538 s on 16 vCPUs (Intel Xeon).", "r²SCAN with spin–orbit coupling Fermi sheets at 295 K, with their orbits in a magnetic field, in our DFT code (10 atoms): 173 s on 16 vCPUs (Intel Xeon).", "r²SCAN with spin–orbit coupling Fermi sheets at 295 K, for the sum over their triangles, in our DFT code (10 atoms): 151 s on 16 vCPUs (AMD EPYC)."]}